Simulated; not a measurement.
{"material": "amorphous SiO₂/largely crystalline HfO₂ with an oxide layer of 50% La and 50% Ta", "family": "dipole layers between amorphous silica and largely crystalline hafnia", "design": {"dopant": "La", "codopant": "Ta", "share": 50}, "added_cations_1e14_per_cm2": {"La": 3.63, "Ta": 3.63}, "method": "Learned potentials made this structure. NEP89 quenched the two films, and PET-MAD relaxed them, and then, with every mass set to 25 u, melted the middle of the stack at 5000 K, held it at 3200 K for 4.5 ps, cooled it to 1400 K in 9 ps and then to 100 K, and relaxed it. r²SCAN at 500 eV (PAW, Γ point, dipole correction) then relaxed it for up to 12 steps, towards 0.12 eV/Å. Atoms tagged 0 stayed where the potentials put them, and those tagged 2 moved as one body. The undoped stacks' and crystalline oxides' values were calculated beforehand in the DFT code, with the same PAW files. A threshold shift is the vacuum step of a blank, which is the same stack with a layer of HfO₂, less this stack's.", "check_against_measurements": "This method missed its check: for six elements, differences between mean shifts were 0.32 V off, where 0.25 was allowed and predicting no change gives 0.44. That supports a large change's direction, and not its size. The other quantities are unchecked.", "limits": "There is no silicon channel, gate metal or fixed charge, and the layer was put at the interface by hand. The potentials have no explicit long-range electrostatics. PET-MAD's energies favour large dipoles more than r²SCAN's do, so it probably exaggerates differences between layers. The slab's free faces can set its gap. The melt's height is fixed by an assumed volume for each oxide, which the added thickness mostly repeats.", "note": "This is one small glass. Its step scatters from glass to glass by 0.6 to 1.2 V, depending on the layer, so only the mean of many is a prediction. A state's shares are as the DFT code divides it among the atoms, and another division would give other shares.", "zero_of_the_shifts": "The blank only adds HfO₂ to HfO₂, which should shift nothing, yet its vacuum step lies 0.26 ± 0.05 V from that of the stack with no layer, for an unknown cause. So the zero of these shifts is unsure by about that much, and those from the blank were mostly more negative than the measured ones.", "threshold_shift_of_all_cells_V": {"mean": -0.384, "standard_error": 0.066, "cells": 128, "mean_from_the_stack_with_no_layer": -0.119}, "r2SCAN": {"vacuum_step_hafnia_less_silica_eV": -0.918, "slab_gap_eV": 4.277, "highest_filled_state_shares": {"O": 0.95, "Si": 0.0, "Hf": 0.02, "Ta": 0.02, "La": 0.01}, "lowest_empty_state_shares": {"O": 0.39, "Si": 0.0, "Hf": 0.59, "Ta": 0.01, "La": 0.0}, "threshold_shift_V": -0.94, "largest_force_left_eV_per_angstrom": 0.446, "dopants": {"La": {"effective_coordination_number": 5.35, "oxygen_bond_angstrom": 2.444, "share_of_its_oxygens_on_Si": 0.12, "share_of_its_oxygens_on_Hf": 0.59}, "Ta": {"effective_coordination_number": 5.09, "oxygen_bond_angstrom": 1.949, "share_of_its_oxygens_on_Si": 0.09, "share_of_its_oxygens_on_Hf": 0.68}}, "Si_O_Si_bridges": 46, "oxygens_on_one_Si": 4, "O_O_bonds": 0}, "structure_from_the_learned_potentials": {"cell_angstrom": [10.5, 10.5, 30.0], "elements": "O O Si O Si O O O O O Si Si O O O O O O O Si O O Si O O O O O Si O O O O Si O Si O Si O O Si O O O Si O O O Si O Si Si Si Si Si O O O O O O O O O Si Si Si Si O Si O Si Hf O O O Hf Hf O O O O O O Hf Hf O O O O O O O O O O O O O O O Hf Hf O O Hf Hf O O Hf Hf O O O Hf O O Hf Hf Hf O Hf O O O O O Hf O O Hf Hf O Hf O O O O Hf Hf O O Hf Hf O O O O O Ta O O La La O O La O Ta O La O O Ta O Ta O O", "tags": "000100110111100000111011001101010000010101100100101111111100111110000000112212212121222121111221222222112111122221221122112121122211211112121112111111111111111111111111", "positions_angstrom": [[3.497, 2.172, 6.418], [4.709, 10.22, 8.745], [0.591, 2.062, 8.78], [7.516, 2.614, 9.547], [2.102, 1.363, 6.428], [1.678, 7.81, 5.32], [0.641, 1.964, 10.4], [3.005, 3.649, 11.672], [9.574, 1.588, 8.436], [8.519, 0.427, 10.633], [6.777, 3.99, 9.9], [8.425, 6.214, 11.249], [5.436, 3.704, 10.754], [1.025, 2.388, 5.762], [9.637, 4.157, 6.511], [4.038, 8.484, 5.972], [7.383, 0.137, 8.387], [5.687, 0.768, 6.578], [4.602, 8.055, 11.196], [4.307, 4.615, 11.493], [4.117, 6.188, 16.233], [10.448, 8.305, 9.053], [4.611, 1.013, 9.708], [10.433, 3.566, 12.37], [1.365, 6.654, 7.701], [8.922, 6.267, 8.131], [8.016, 7.462, 10.238], [2.318, 7.826, 9.976], [2.509, 8.99, 6.078], [8.402, 9.231, 12.608], [2.26, 10.498, 5.553], [3.279, 1.238, 10.574], [4.19, 7.248, 8.349], [8.236, 1.189, 9.255], [9.948, 6.637, 5.785], [6.011, 10.142, 7.719], [7.526, 5.428, 6.091], [3.846, 7.265, 9.978], [5.747, 3.474, 6.493], [4.918, 9.891, 13.047], [4.978, 2.168, 7.032], [9.96, 6.15, 10.613], [7.64, 4.864, 10.964], [4.911, 2.234, 8.675], [9.001, 5.64, 6.64], [6.282, 7.712, 13.228], [5.216, 6.1, 6.453], [1.629, 1.094, 7.976], [0.346, 2.089, 12.02], [0.963, 3.523, 8.14], [4.802, 8.25, 12.839], [9.396, 7.138, 9.383], [5.608, 0.725, 12.436], [3.122, 2.073, 11.97], [7.858, 7.98, 13.497], [3.878, 5.723, 10.412], [4.748, 5.122, 12.933], [1.783, 1.612, 12.721], [6.573, 4.87, 8.546], [2.074, 9.091, 7.631], [7.127, 0.971, 12.932], [5.748, 0.752, 10.829], [9.809, 1.026, 12.702], [4.469, 1.819, 12.898], [8.464, 0.288, 12.232], [6.244, 4.941, 6.939], [4.938, 7.596, 6.98], [1.471, 7.997, 8.626], [6.199, 8.6, 7.253], [1.042, 6.544, 6.102], [1.518, 5.007, 5.818], [0.704, 3.779, 6.537], [9.821, 9.07, 20.495], [6.282, 5.502, 19.229], [6.39, 6.523, 22.865], [9.89, 4.0, 22.675], [6.279, 3.95, 20.53], [8.14, 5.408, 23.157], [8.136, 9.287, 24.611], [9.486, 2.309, 19.506], [6.39, 3.999, 22.673], [10.142, 5.171, 19.038], [2.889, 6.522, 22.866], [9.978, 10.363, 18.887], [4.639, 5.409, 23.157], [1.138, 0.16, 23.143], [8.143, 6.848, 24.677], [8.14, 10.31, 21.015], [9.889, 1.28, 22.857], [1.4, 6.596, 17.085], [2.334, 5.242, 14.706], [6.552, 2.302, 19.342], [4.578, 5.201, 21.025], [4.637, 9.288, 24.615], [4.64, 6.847, 24.68], [1.224, 5.206, 21.02], [6.387, 9.251, 22.661], [4.638, 4.034, 24.626], [9.89, 6.526, 22.855], [4.637, 1.592, 24.671], [9.89, 9.254, 22.659], [6.39, 7.998, 24.247], [4.518, 4.73, 14.901], [4.738, 10.484, 20.858], [2.889, 9.249, 22.661], [8.306, 6.262, 18.975], [10.07, 3.887, 20.569], [2.898, 7.82, 19.009], [8.005, 7.765, 20.438], [1.138, 5.408, 23.156], [9.89, 7.996, 24.242], [1.14, 4.034, 24.628], [1.139, 1.592, 24.674], [2.468, 9.042, 16.137], [2.889, 7.997, 24.248], [2.888, 1.275, 22.855], [8.184, 4.804, 20.889], [1.021, 1.207, 19.178], [9.889, 2.742, 24.255], [6.389, 2.741, 24.253], [4.884, 1.052, 17.495], [2.941, 3.861, 20.539], [8.138, 4.034, 24.629], [2.889, 5.236, 18.998], [2.888, 3.998, 22.672], [9.985, 7.688, 18.832], [3.272, 2.687, 18.837], [4.638, 0.159, 23.141], [1.134, 6.847, 24.677], [6.389, 1.275, 22.859], [8.185, 1.107, 18.486], [4.522, 6.603, 19.4], [8.139, 1.592, 24.675], [2.837, 9.14, 20.55], [1.057, 10.414, 21.005], [9.742, 4.346, 15.276], [7.853, 7.426, 17.376], [1.138, 9.287, 24.613], [1.222, 6.589, 19.226], [8.139, 0.162, 23.142], [6.642, 10.253, 18.866], [8.078, 4.78, 17.592], [6.4, 9.055, 20.546], [2.889, 2.741, 24.251], [5.714, 8.078, 18.688], [0.829, 7.468, 14.655], [4.628, 2.689, 20.865], [3.642, 7.735, 13.82], [2.865, 0.182, 19.182], [2.534, 7.252, 15.511], [8.366, 8.1, 14.973], [3.707, 3.082, 15.617], [10.05, 8.47, 16.495], [3.801, 0.397, 15.692], [1.1, 7.945, 20.76], [8.152, 2.144, 16.782], [1.956, 3.938, 16.871], [1.102, 1.899, 17.356], [6.727, 8.973, 17.25], [8.246, 10.081, 16.983], [0.358, 5.431, 13.506], [1.266, 2.681, 20.572], [4.617, 7.904, 20.934], [4.592, 1.359, 19.294], [8.543, 6.601, 12.81], [8.115, 3.857, 16.061], [6.499, 4.268, 15.189], [5.536, 9.32, 15.916]]}, "structure_after_r2SCAN": {"cell_angstrom": [10.5, 10.5, 30.0], "elements": "O O Si O Si O O O O O Si Si O O O O O O O Si O O Si O O O O O Si O O O O Si O Si O Si O O Si O O O Si O O O Si O Si Si Si Si Si O O O O O O O O O Si Si Si Si O Si O Si Hf O O O Hf Hf O O O O O O Hf Hf O O O O O O O O O O O O O O O Hf Hf O O Hf Hf O O Hf Hf O O O Hf O O Hf Hf Hf O Hf O O O O O Hf O O Hf Hf O Hf O O O O Hf Hf O O Hf Hf O O O O O Ta O O La La O O La O Ta O La O O Ta O Ta O O", "tags": "000100110111100000111011001101010000010101100100101111111100111110000000112212212121222121111221222222112111122221221122112121122211211112121112111111111111111111111111", "positions_angstrom": [[3.497, 2.172, 6.418], [4.709, 10.22, 8.745], [0.591, 2.062, 8.78], [7.552, 2.627, 9.536], [2.102, 1.363, 6.428], [1.678, 7.81, 5.32], [0.7, 1.941, 10.381], [3.11, 3.733, 11.772], [9.574, 1.588, 8.436], [8.571, 0.426, 10.624], [6.834, 4.007, 9.895], [8.526, 6.181, 11.298], [5.449, 3.727, 10.661], [1.025, 2.388, 5.762], [9.637, 4.157, 6.511], [4.038, 8.484, 5.972], [7.383, 0.137, 8.387], [5.687, 0.768, 6.578], [4.754, 8.195, 10.967], [4.431, 4.662, 11.495], [4.689, 6.349, 15.886], [10.448, 8.305, 9.053], [4.639, 1.021, 9.711], [10.54, 3.68, 12.215], [1.365, 6.654, 7.701], [8.922, 6.267, 8.131], [8.084, 7.43, 10.296], [2.327, 7.841, 9.975], [2.509, 8.99, 6.078], [8.658, 9.276, 12.651], [2.26, 10.498, 5.553], [3.338, 1.295, 10.612], [4.19, 7.248, 8.349], [8.236, 1.189, 9.255], [9.948, 6.637, 5.785], [6.011, 10.142, 7.719], [7.526, 5.428, 6.091], [3.869, 7.309, 9.95], [5.747, 3.474, 6.493], [5.038, 9.92, 12.932], [4.978, 2.168, 7.032], [10.038, 6.113, 10.584], [7.692, 4.861, 10.983], [4.911, 2.234, 8.675], [9.001, 5.64, 6.64], [6.455, 7.751, 12.917], [5.216, 6.1, 6.453], [1.629, 1.094, 7.976], [0.415, 2.173, 11.983], [0.963, 3.523, 8.14], [4.977, 8.323, 12.599], [9.421, 7.117, 9.389], [5.713, 0.77, 12.394], [3.214, 2.131, 12.011], [7.965, 8.021, 13.422], [3.852, 5.81, 10.523], [5.119, 5.118, 12.845], [1.841, 1.721, 12.724], [6.573, 4.87, 8.546], [2.074, 9.091, 7.631], [7.227, 0.988, 12.902], [5.829, 0.818, 10.783], [9.878, 1.137, 12.697], [4.588, 1.864, 12.883], [8.579, 0.326, 12.227], [6.244, 4.941, 6.939], [4.938, 7.596, 6.98], [1.471, 7.997, 8.626], [6.199, 8.6, 7.253], [1.042, 6.544, 6.102], [1.518, 5.007, 5.818], [0.704, 3.779, 6.537], [10.666, 9.062, 20.126], [7.129, 5.486, 18.836], [7.235, 6.551, 22.474], [10.735, 4.028, 22.284], [7.132, 3.992, 20.167], [8.985, 5.436, 22.766], [8.981, 9.315, 24.219], [10.433, 2.28, 19.05], [7.235, 4.026, 22.282], [10.983, 5.087, 18.613], [3.735, 6.55, 22.475], [10.808, 10.301, 18.491], [5.484, 5.436, 22.766], [1.983, 0.188, 22.751], [8.988, 6.876, 24.286], [8.986, 10.357, 20.567], [10.734, 1.307, 22.466], [2.034, 6.48, 16.824], [2.788, 5.252, 14.456], [7.494, 2.295, 19.14], [5.404, 5.216, 20.638], [5.482, 9.316, 24.223], [5.485, 6.875, 24.289], [2.025, 5.214, 20.638], [7.232, 9.279, 22.27], [5.483, 4.062, 24.235], [10.735, 6.553, 22.464], [5.482, 1.62, 24.28], [10.735, 9.282, 22.268], [7.235, 8.025, 23.856], [5.036, 4.705, 14.808], [5.555, 10.484, 20.533], [3.735, 9.276, 22.269], [9.156, 6.296, 18.625], [10.88, 3.857, 20.186], [3.707, 7.758, 18.626], [8.835, 7.782, 20.127], [1.983, 5.436, 22.764], [10.735, 8.024, 23.851], [1.985, 4.062, 24.236], [1.984, 1.619, 24.282], [2.789, 8.998, 15.89], [3.735, 8.025, 23.856], [3.734, 1.303, 22.464], [9.031, 4.832, 20.518], [1.915, 1.226, 18.893], [10.734, 2.769, 23.864], [7.234, 2.768, 23.862], [5.779, 1.478, 17.196], [3.73, 3.85, 20.167], [8.983, 4.062, 24.238], [3.72, 5.171, 18.618], [3.733, 4.026, 22.28], [10.861, 7.648, 18.591], [3.843, 2.452, 18.676], [5.483, 0.187, 22.75], [1.98, 6.875, 24.286], [7.234, 1.303, 22.468], [8.979, 1.062, 18.196], [5.348, 6.562, 18.973], [8.984, 1.62, 24.284], [3.709, 9.102, 20.144], [1.958, 10.438, 20.576], [10.439, 4.269, 14.912], [8.781, 7.619, 17.248], [1.983, 9.314, 24.222], [2.066, 6.546, 18.934], [8.984, 0.19, 22.75], [7.302, 10.295, 18.484], [8.86, 4.995, 17.083], [7.228, 9.037, 20.126], [3.734, 2.769, 23.86], [6.527, 8.031, 18.244], [1.148, 7.392, 14.495], [5.47, 2.736, 20.432], [3.802, 7.689, 13.457], [3.815, 0.04, 18.641], [2.989, 7.228, 15.271], [8.161, 8.171, 14.983], [4.077, 3.168, 15.542], [10.709, 8.653, 16.318], [4.066, 0.61, 15.973], [1.984, 7.958, 20.446], [8.908, 2.284, 16.579], [2.064, 3.943, 16.396], [1.981, 1.597, 16.922], [7.391, 9.004, 16.752], [8.901, 10.224, 16.582], [0.925, 5.553, 13.082], [2.04, 2.691, 20.341], [5.466, 7.899, 20.505], [5.469, 1.355, 18.993], [8.728, 6.636, 12.839], [8.754, 3.886, 15.696], [7.033, 4.232, 14.961], [5.91, 9.507, 15.835]]}, "run_times": ["melt and quench of 2 cells with the learned potential PET-MAD, 64 runs (168 atoms): 2,310 to 6,753 s each on 4 vCPUs (AMD EPYC, Intel Xeon).", "r²SCAN relaxation, 128 runs (168 atoms): 128 to 709 s each on 16 vCPUs (AMD EPYC, Intel Xeon).", "HSE06 single point, 4 runs (168 atoms): 451 to 754 s each on 16 vCPUs (AMD EPYC)."]}